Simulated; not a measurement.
{"formula": "C16H32O4", "space_group": "P-1", "property": "relaxed structure and formation energy", "method": {"name": "r²SCAN+rVV10", "program": "dft", "known_error": "On molecular and organic crystals with hydrogen in our tests, none with a Hubbard U, it put 14 formation energies 0.1 eV per atom below their measured enthalpies, and made volumes 5% too small, on average. Its competing phases and elements may have used any of our builds. Put on one zero, their energies agreed within 0.13 meV per atom in nine of ten, but about one magnetic run in fifty ended in another state."}, "notes": ["The hull is built from a list of measured and predicted phases of these elements, in the same method. Most of those were relaxed by a learned potential and then loosely by DFT, which in a few left the potential's cell as it was.", "The formation energy leaves out zero-point energy, which matters with so much hydrogen.", "The cohesive energy is relative to free atoms, and not to free molecules.", "An organic compound can lie far above the hull and still keep, since its bonds change only over high barriers.", "The groups are judged by their atoms' distances, and leave out bonds to metals.", "A label such as C1 counts that element's sites, in the structure's order.", "The formation energy is relative to graphite, H₂ molecules and O₂ molecules.", "In a crystal of molecules, the gap in r²SCAN+rVV10 was typically 35 to 45% narrower than by G₀W₀ in our tests."], "caution": "Some of these results are doubtful; see the notes after them.", "values": {"formation_energy_eV_per_atom": -0.257, "energy_above_hull_meV_per_atom": 138, "cohesive_energy_eV_per_atom": 4.29, "band_gap_eV": 5.29, "gap_is_direct": false, "least_direct_gap_eV": 5.31, "density_g_per_cm3": 1.19, "volume_Å3_per_atom": 7.76, "magnetic_order": "none", "covalent_groups_of_non_metals_per_formula_unit": {"C16H32O4": 1}, "dimensions_of_bonding": 0, "is_polar": false, "nearest_neighbours_Å": {"C–H": 1.09, "C–C": 1.33, "C–O": 1.4}, "neighbours": {"C1": "1 H at 1.09 Å and 2 C at 1.33 and 1.49 Å (C–C–C 124°)", "C2, C6 and C7": "3 H at 1.09 Å and 1 C at 1.53 Å", "C3": "2 H at 1.09 and 1.10 Å (111° apart) and 2 O at 1.40 and 1.41 Å (O–C–O 113°)", "C4": "1 H at 1.10 Å, 1 O at 1.45 Å and 2 C at 1.49 and 1.54 Å", "C5": "4 C (3 at 1.53 and 1 at 1.54 Å)", "C8": "3 H (1 at 1.09 and 2 at 1.10 Å) and 1 O at 1.42 Å", "H1, H2, H3, H4, H5, H6, H7, H8, H9, H10, H11, H12, H13, H14, H15 and H16": "1 C at 1.09 to 1.10 Å", "O1 and O2": "2 C at 1.40 to 1.45 Å (113 to 114° apart)"}, "lowest_mixture_of_other_formulas": [{"formula": "CH4", "space_group": "I-43m", "share_of_atoms": 0.577, "formation_energy_eV_per_atom": -0.258, "structure_is_from": "the Materials Project"}, {"formula": "H2O", "space_group": "R-3", "share_of_atoms": 0.231, "formation_energy_eV_per_atom": -1.067, "structure_is_from": "the Materials Project"}, {"formula": "C", "share_of_atoms": 0.192}], "energy_above_that_mixture_meV_per_atom": 138}, "structure": {"cell": {"a": 5.797, "b": 7.922, "c": 9.142, "alpha": 99.62, "beta": 97.83, "gamma": 98.85}, "sites": [["C", "2i", 0.0271, 0.0679, 0.0569], ["C", "2i", 0.0698, 0.42, 0.2724], ["C", "2i", 0.0276, 0.1148, 0.6959], ["C", "2i", 0.13, 0.8941, 0.8296], ["C", "2i", 0.1643, 0.7035, 0.7948], ["C", "2i", 0.2701, 0.6531, 0.9406], ["C", "2i", 0.3349, 0.6878, 0.6814], ["C", "2i", 0.4079, 0.1872, 0.6357], ["H", "2i", -0.0507, 0.1242, 0.5821], ["H", "2i", 0.0779, 0.8378, 0.2209], ["H", "2i", 0.034, 0.5518, 0.3014], ["H", "2i", 0.1541, 0.385, 0.3745], ["H", "2i", 0.1464, 0.6549, 0.0208], ["H", "2i", 0.1944, 0.4216, 0.1928], ["H", "2i", 0.1984, 0.1534, 0.0734], ["H", "2i", 0.2592, 0.7168, 0.5745], ["H", "2i", 0.3052, 0.9766, 0.8702], ["H", "2i", 0.3081, 0.5214, 0.9161], ["H", "2i", 0.3251, 0.1912, 0.5215], ["H", "2i", 0.3715, 0.5554, 0.6606], ["H", "2i", 0.4347, 0.7414, 0.9953], ["H", "2i", 0.4596, 0.0599, 0.6362], ["H", "2i", 0.4355, 0.7111, 0.3291], ["H", "2i", 0.5035, 0.7772, 0.7232], ["O", "2i", 0.0328, 0.9368, 0.6889], ["O", "2i", 0.2517, 0.2208, 0.7399]], "relaxed_in": "r²SCAN+rVV10", "before_relaxation": {"source": "a measured one from the Crystallography Open Database", "space_group": "P-1", "cell": {"a": 6.2, "b": 8.087, "c": 9.365, "alpha": 99.75, "beta": 98.45, "gamma": 98.19}, "sites": [["C", "2i", 0.0254, 0.0549, 0.0625], ["C", "2i", 0.0611, 0.3973, 0.2681], ["C", "2i", 0.0637, 0.1297, 0.7026], ["C", "2i", 0.1296, 0.906, 0.8329], ["C", "2i", 0.1593, 0.7181, 0.7987], ["C", "2i", 0.2584, 0.6676, 0.9405], ["C", "2i", 0.3203, 0.7007, 0.6895], ["C", "2i", 0.4119, 0.1939, 0.6364], ["H", "2i", 0.001, 0.144, 0.61], ["H", "2i", 0.024, 0.821, 0.229], ["H", "2i", 0.036, 0.508, 0.298], ["H", "2i", 0.13, 0.368, 0.355], ["H", "2i", 0.155, 0.667, 0.001], ["H", "2i", 0.17, 0.4, 0.199], ["H", "2i", 0.174, 0.117, 0.093], ["H", "2i", 0.255, 0.714, 0.598], ["H", "2i", 0.269, 0.967, 0.871], ["H", "2i", 0.29, 0.543, 0.922], ["H", "2i", 0.354, 0.216, 0.549], ["H", "2i", 0.358, 0.578, 0.678], ["H", "2i", 0.397, 0.737, 0.982], ["H", "2i", 0.454, 0.088, 0.631], ["H", "2i", 0.463, 0.714, 0.323], ["H", "2i", 0.464, 0.764, 0.733], ["O", "2i", 0.0543, 0.9532, 0.6942], ["O", "2i", 0.2745, 0.2246, 0.7433]]}}, "measured": ["Measured at 296 K: a = 6.200 Å, b = 8.087 Å, c = 9.365 Å, α = 99.75°, β = 98.45° and γ = 98.19° (Nemoto et al., Acta Crystallographica C, 1993; COD 2001349). The relaxed volume is 10.6% smaller. In the measured cell, the relaxed fractional coordinates put every atom but H within 0.24 Å of its measured place, and every H within 0.40 Å. A measured place of H is often rough, above all where it was found with X-rays, which hardly see H and put it too near the atom that it is bonded to."], "notes_on_the_results": {"notes": ["DFT reaches this structure both by itself and after a learned potential has taken the relaxation's first steps. No distortion of lower symmetry was looked for, except any that an order of spins or orbitals brings, so the crystal may be unstable against one.", "Its volume ends 11% smaller and its cell's a ends 7% shorter than in the measured structure from which it began. The calculation leaves out thermal and zero-point expansion.", "The strongest bonds, judged by their lengths, form separate C₁₆H₃₂O₄ groups, and the shortest contact between those is H–H at 2.29 Å. Between atoms other than H it is C–O at 3.44 Å.", "No other structure of this formula was found to lie lower.", "No moments survive from a start with parallel spins.", "The band gap is indirect, from a point near k = (0.14, −0.41, 0.19) to Γ. The least direct gap lies at a point near k = (0.08, −0.33, 0.25). Here k is in the reciprocal axes of the conventional cell."]}, "run_times": {"relaxation_and_ground_state": ["The learned potential PET-MAD, first guess at the structure, which DFT may not use (52 atoms): 30 s on 4 vCPUs (AMD EPYC).", "r²SCAN+rVV10 single point, 2 runs (52 atoms, 24 k-points, spin-polarised): 12 to 17 s each on 16 vCPUs (Intel Xeon).", "r²SCAN+rVV10 relaxation, 4 runs (52 atoms): from 8 s (16 k-points, 4 steps) to 34 s (24 k-points, 12 steps) on 16 vCPUs (Intel Xeon), summing to 89 s.", "r²SCAN+rVV10 single point with band energies, 2 runs (52 atoms, 24 k-points): 15 s (bands at 117 k-points) and 19 s (bands at 60 k-points) on 16 vCPUs (Intel Xeon).", "Together these used 43 vCPU-minutes."]}}